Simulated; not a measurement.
{"formula": "K2PaSnS4", "space_group": "P2/m", "property": "magnetic ground state among collinear orders", "method": {"name": "r²SCAN+rVV10", "program": "dft", "known_error": "On compounds of Ce, Yb and the actinides in our tests, it told rightly whether a magnet has a net moment or is an antiferromagnet in 29 of 41, and gave moments to 30 of 43 that have no magnetic order. Its competing phases and elements may have used any of our builds. Put on one zero, their energies agreed within 0.13 meV per atom in nine of ten, but about one magnetic run in fifty ended in another state."}, "notes": ["The moments are spins alone, and a site's is that within a sphere whose radius is about 0.4 of its atom's shortest bond.", "A partly filled 5f shell has several states in r²SCAN, and a calculation can end in one that is up to 0.1 eV per atom above the lowest, with another gap and another ranking of the magnetic orders.", "The moments on protactinium are the spins alone, without the orbital moment, which opposes the spin and is usually as large or larger. The real moments on protactinium, and their order, may be quite different, or they may vanish.", "r²SCAN puts the filled 5f levels of protactinium too high and the empty ones too low, so the real gap may be much wider than r²SCAN's."], "caution": "Some of these results are doubtful; see the notes after them.", "values": {"magnetic_order": "antiferromagnetic", "kind_of_order_is_decided_in_this_method": true, "net_moment_μB_per_formula_unit": 0.0, "site_moments_μB": {"Pa": [0.93, -0.93]}, "list_of_orders": [{"order": "the ground state's order (spins opposed in all of the Pa–Pa pairs at 4.15 Å, none at 7.30 Å and none at 7.53 Å)", "energy_meV_per_magnetic_atom": -1.4}, {"order": "spins opposed in all of the Pa–Pa pairs at 4.15 Å, all at 7.30 Å and none at 7.53 Å", "energy_meV_per_magnetic_atom": -1.3}, {"order": "spins opposed in all of the Pa–Pa pairs at 4.15 Å, none at 7.30 Å and all at 7.53 Å", "energy_meV_per_magnetic_atom": -1.2}, {"order": "spins opposed in all of the Pa–Pa pairs at 4.15 Å, all at 7.30 Å and all at 7.53 Å", "energy_meV_per_magnetic_atom": -1.2}, {"order": "parallel spins", "energy_meV_per_magnetic_atom": 0}]}, "structure": {"cell": {"a": 7.295, "b": 4.152, "c": 7.528, "beta": 108.01}, "sites": [["K", "1a", 0, 0, 0], ["K", "1e", 0.5, 0.5, 0], ["Pa", "1f", 0, 0.5, 0.5], ["Sn", "1g", 0.5, 0, 0.5], ["S", "2m", 0.2228, 0, 0.706], ["S", "2n", 0.2443, 0.5, 0.2928]], "relaxed_in": "r²SCAN+rVV10", "starting_structure": "a calculated one from the Alexandria database"}, "ground_state": {"method": "r²SCAN+rVV10", "program": "dft", "energy_above_hull_meV_per_atom": null}, "notes_on_the_results": {"notes": ["By their coarse meshes of k-points, the list's energies can be several meV off.", "Spins are opposed in all of the Pa–Pa pairs at 4.15 Å. The spins form alternating (010) layers, 4.2 Å apart.", "This is the lowest state found from nine collinear starts. The list's distances and energies, per Pa, are from rougher runs with fewer k-points, on the structure relaxed from parallel spins. With the full k-points, and relaxed only where that promised a gain, this state lies 1.4 meV per Pa below parallel spins. Relaxing this order promised next to no gain, so its structure is the one to which the parallel start relaxed. The list leaves out further states, from 0.0 up.", "The f electrons can settle in several states here, and a plain start needn't reach the lowest. So after a first relaxation and search of the magnetic orders, the DFT code searched for it, on coarse settings and with no symmetry imposed. The r²SCAN+rVV10 structure and order were then found again, starting from that search's orbitals. A lower state may still exist, as in a larger cell. The starts and orders that this record tells of are the second search's. Each search of the orbitals was also tried with a negligible U, of 10⁻⁶ eV, which can change where it ends. The crystal isn't compared with competing phases, since their orbitals weren't searched in that way. The ground state wasn't run with spin–orbit coupling, since such a run can't be started from chosen orbitals here."]}}